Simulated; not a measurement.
{"property": "charge levels of a point defect", "host": "zinc-blende CdTe", "formula": "CdTe", "space_group": "F-43m", "defect": "Na on a site of Cd", "symbol": "Na_Cd", "method": "The defects' values and the gaps are calculated by DFT, and not measured. The main ones are the hybrid HSE06's, with r²SCAN's beside them where those were obtained. The program is the DFT code (and for some runs version 0.2.0), a plane-wave PAW code, at 420 eV, with one mean-value k-point in each supercell. In every functional the cell is held at r²SCAN's lattice, and the host's sites and the distances between them are r²SCAN's. At each charge r²SCAN relaxed many starts in the small cell (sites, bonds made or broken, spins and random moves), and the best of those in the main cell. HSE06 then relaxed the best few at the charges that might be stable, with further starts where a carrier might settle on one atom. Charged cells have Kumagai and Oba's correction (Phys. Rev. B 89, 195205), by our own code, with the static permittivity. Band edges are the perfect crystal's in the same functional, a hybrid's from a coarse mesh plus r²SCAN's change to a fine one, and they aren't shifted to the measured gap. As a check of the size, r²SCAN's lowest structures were relaxed again in the large cell. There is no spin–orbit coupling, dispersion term or vibrational energy. Each run's spin is collinear and fixed. Open shells with no net spin were tried only on dangling bonds in a covalent crystal, or where some moments had turned over by themselves. Holes on separate anions were mostly tried only with parallel spins, so their net spin is undecided.", "known_error": "Against 60 measured levels of pairs, most of them in Si and none a deep one in an oxide, this method's HSE06 missed by 0.09 eV on average and by at most 0.42, so close levels or spins may be in the wrong order, and 14 of the 60 came out metastable or at or beyond a band's edge. Against 18 measured binding energies HSE06 missed by 0.21 eV on average and by at most 0.74, nearly always binding too strongly. Other functionals' values weren't checked against measurements. Levels in wide-gap oxides and nitrides are probably less sure, since they move with the share of exact exchange. The large cell moved about 95% of r²SCAN's levels and bindings by 0.09 eV or less, though it tends to move a layered host's further. Searching 61 defects again, with three times the random moves, found a lower state in HSE06 for 5 of them, by 0.2 to 0.5 eV, and at 7 of 183 stable charges.", "definitions": "Each charge has the lowest sites, shape and spin that were found for it, so a level may join states on unlike sites. Levels are thermodynamic. Stable charges, structures and unlabelled values are HSE06's. A level at or just beyond an edge is of a localised state, and may lie inside the real gap, above all where HSE06's is too narrow. Another functional's values are for the same charges, from its own valence band, and may lie outside its own gap. They're left out where no such state was obtained in it, or its lowest isn't counted. A state isn't counted if a carrier has over 30% of its weight spread on the far half of the atoms, so shallow, hydrogen-like levels are missing, and such a donor or acceptor shows as charged across the gap. Nor is one in which the host breaks down at an extreme charge, by joining its anions with more holes than the parts bring or by further atoms leaving their sites, though most that have a milder charge's shape do count, as do most pairs with v_O at +2. Such states weren't searched in full. A state's energy is its cell's less the perfect cell's, with its electrons exchanged at the valence band's top and no reservoir for its atoms. Its nearest atoms are in Å from its middle. An atom's moment is the spin in its share of the cell, which can be a neighbour's dangling bond's. A small v is a vacancy.", "notes_with_values_in_HSE06_unless_they_name_another_method": ["Some of these results are doubtful; see the notes after them."], "band_gap_eV": {"HSE06": 1.51, "r2SCAN": 1.17}, "stable_charges_in_HSE06": [-1], "charge_transition_levels": [], "states": [{"method": "HSE06", "charge": 1, "stable_for_fermi_levels_eV": null, "net_spin_μB": 2, "structure": "One Na lies between the sites, with 4 Te at 2.83 to 3.09 Å and 4 Cd at 3.40 to 3.42 Å. A 4-fold site of Cd is empty, 2.80 Å from the Na. Its largest moments, in μB, are 0.33 on Te, 0.32 on Te and 0.23 on Te.", "energy_eV": {"HSE06": 6773.207}, "of_which_Kumagai_Oba_correction_eV": 0.025}, {"method": "HSE06", "charge": 0, "stable_for_fermi_levels_eV": null, "net_spin_μB": 1, "structure": "One Na lies between the sites, with 4 Te at 2.82 to 3.12 Å and 4 Cd at 3.41 Å. A 4-fold site of Cd is empty, 2.73 Å from the Na. Its largest moments, in μB, are 0.32 on Te and 0.24 on Te.", "energy_eV": {"HSE06": 6773.156}, "of_which_Kumagai_Oba_correction_eV": 0}, {"method": "HSE06", "charge": -1, "stable_for_fermi_levels_eV": [0.0, 1.51], "net_spin_μB": 0, "structure": "One Na lies on a 4-fold site of Cd, with 4 Te at 2.95 to 2.96 Å.", "energy_eV": {"HSE06": 6772.44}, "of_which_Kumagai_Oba_correction_eV": 0.127, "nearest_atoms": ["Na 0.00 0.00 0.00", "Te -1.70 1.70 -1.71", "Te -1.71 -1.71 1.70", "Te 1.71 1.71 1.70", "Te 1.71 -1.70 -1.71"]}], "search": {"charges_tried": [-3, -2, -1, 0, 1, 2, 3], "r2SCAN_relaxations_in_the_small_cell": 334, "r2SCAN_relaxations_in_the_main_cell": 27, "HSE06_relaxations": 5}, "host_crystal": {"lattice": "relaxed in r²SCAN", "primitive_cell_Å": ["3.2787 -3.2787 0.0000", "-3.2787 0.0000 -3.2787", "3.2787 3.2787 0.0000"], "atoms_Å": ["Cd 0.0000 0.0000 0.0000", "Te 1.6394 -1.6394 -1.6393"], "static_permittivity_in_r2SCAN_xx_yy_zz": [10.7, 10.7, 10.7], "supercells": {"small": {"atoms": 64, "nearest_image_Å": 13.1}, "main": {"atoms": 216, "nearest_image_Å": 19.7, "matrix": [[-3, -6, -3], [-3, 0, 3], [-3, 0, -3]], "k_point": [0.23, -0.23, -0.25]}, "large": {"atoms": 304, "nearest_image_Å": 24.1}}}, "notes_on_the_results": {"notes_with_values_in_HSE06_unless_they_name_another_method": ["For Na_Cd(0), 2 of 3 relaxations in HSE06 gave no result, so a lower state may be missing."]}, "run_times": ["search of many r²SCAN relaxations, four at a time, in the small cell, 7 runs (64 atoms): 1,260 to 5,144 s each on 16 vCPUs (AMD EPYC).", "r²SCAN relaxation, in the main cell, 21 runs: 7 to 39 s each on one H100.", "r²SCAN relaxation, in the main cell, 7 runs: 487 to 1,801 s each on 16 vCPUs (AMD EPYC).", "HSE06 band edges, in the primitive cell (2 atoms): 16 s on 32 vCPUs (AMD EPYC).", "r²SCAN band edges, in the primitive cell, 2 runs (2 atoms): 8 to 29 s each on 32 vCPUs (AMD EPYC).", "HSE06 relaxation, in the main cell, 4 runs: 28 to 109 s each on one H100.", "HSE06 relaxation, in the main cell, which ended unfinished, 2 runs: 243 to 344 s each on 16 vCPUs (AMD EPYC).", "HSE06 run in the DFT code that was repeated with more memory, which ended unfinished, 2 runs: 3,383 to 4,555 s each on 60 vCPUs (AMD EPYC, Intel Xeon).", "r²SCAN relaxation, in the large cell, 4 runs: 12 to 37 s each on one H100."]}